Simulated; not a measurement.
{"title": "The resistivity that dilute Cu adds to NiSi2", "method": "Plane-wave PAW DFT in our DFT code, at 570 eV with a Fermi–Dirac smearing of 0.1 eV. In a small cell of 81 sites, r²SCAN relaxed each defect from one or more shaken starts with no symmetry, and the lowest end was searched for lower electronic and magnetic states in each functional but LAK, which is run without spin, and only where r²SCAN finds no moment. A moment that gains under 0.01 eV is dropped. That form, and up to two within 0.2 eV of it, were then relaxed with their symmetry held in a large cell of 192 sites at the crystal's own lattice, which chose between them. The resistivity is that of a lone defect in the infinite metal, to all orders in the large cell's self-consistent potential (on 4×4×4 k-points), and is averaged over its equivalent sites and orientations. One at.% is one defect for each 100 of the crystal's atoms. PBEsol, RPBE and LAK take the same structure, scaled to their own volume of the crystal. It's the cold, dilute limit, with no phonons, clusters or Kondo effect, and with no spin–orbit coupling unless that is named.", "our tests": "In our r²SCAN tests on about ten symmetric defects in six good metals, a denser mesh or a smearing of 0.04 eV changed the resistivity by at most 2%, and a cell of half the size by at most 4% (or 5% for one very weak scatterer). On 28 impurities' places, about twice as many fresh starts of the same kinds found nothing lower by more than about 0.01 eV, but other kinds of start often did. The functionals' spread is no bound on the error. Every guest between the sites also had a separate search, which began with it in a host atom's place. That found a lower form for about one in twelve, all in compounds, and their records give that form or tell of it. About half of all the guests between the sites also had a wider search in VASP, which led to a form lower than ours for about 4% of them, so some of the rest probably have one too. Where H, B, C, N, O, F, P, S, Cl or Ar stands for a host atom, it was also searched from farther off that site. That found a lower form or pair at about one site in five, as their records say. Other guests had that search only in a few roomy hosts. About 600 of the searched sites also had a wider search in VASP, which led to a still lower form or pair at about 4% of them, so some of the rest probably have one too.", "lab check": "This method passed its lab check on elemental metals. The main method differed from the measured residual resistivities of 67 solutes and vacancies, in 12 elemental metals, by 30% on average, where our limit for passing is 35%. The 6 vacancies were off by a factor of 1.6 on average (5 too high), and the 12 solutes in cobalt by a factor of 1.6 on average (11 too low). The worst was a magnetic solute, too low by a factor of 4.9 in r²SCAN, but within a quarter in three other functionals. The main method differed from 6 less certain values, among them Ru's only two, by a factor of 2.3 on average. We found no measurement for Rh, Ir or a compound.", "host": {"formula": "NiSi2", "structure": "fluorite", "space group": "Fm-3m (225)", "a, b and c in r²SCAN, Å": [5.386, 5.386, 5.386], "note": "By our own energies silicon separates from this compound before it reaches its exact composition. Even beside silicon, Ni would occupy more than 2% of the Si sites at 400 °C in r²SCAN and RPBE, though not in PBEsol, so the real crystal may never be dilute in its defects."}, "defects": [{"defect": "Cu between the sites", "the added resistivity in the dilute limit, in µΩ·cm per at.%, as a mean over directions": {"r²SCAN": 3.87, "PBEsol": 3.52, "RPBE": 3.21, "LAK": 3.9}, "the methods' range, as % of their mean": 19, "that resistivity from the small cell, in r²SCAN": {"relaxed": 3.21}, "the relaxed defect, in r²SCAN": {"nearest atoms' distances from it, Å (and those of their sites in the perfect crystal)": ["8 Si at 2.44 (2.33)", "6 Ni at 2.70 (2.69)"], "largest move of a host atom, Å": 0.11, "swelling of the crystal at a fixed number of sites, Å³, from the stress": 11.2, "Bader charge, e": 0.13, "host atoms' median Bader charges, e": {"Ni": -0.97, "Si": 0.49}}, "search": {"starts": 1}, "doubts": ["Some of these results are doubtful; see the notes after them."], "notes_on_the_results": {"doubts": ["The small cell's value is 17% lower, so the large one's may not have converged."]}}, {"defect": "Cu on the Ni site", "the added resistivity in the dilute limit, in µΩ·cm per at.%, as a mean over directions": {"r²SCAN": 1.31, "PBEsol": 1.13, "RPBE": 1.04, "LAK": 1.39}, "the methods' range, as % of their mean": 29, "that resistivity from the small cell, in r²SCAN": {"relaxed": 1.35, "with the host's atoms left on their sites": 2.34}, "the relaxed defect, in r²SCAN": {"nearest atoms' distances from it, Å (and those of their sites in the perfect crystal)": ["8 Si at 2.38 (2.33)"], "largest move of a host atom, Å": 0.05, "swelling of the crystal at a fixed number of sites, Å³, from the stress": 5.4, "Bader charge, e": -0.67, "host atoms' median Bader charges, e": {"Ni": -0.98, "Si": 0.49}}, "search": {"starts": 1}}, {"defect": "Cu on the Si site", "the added resistivity in the dilute limit, in µΩ·cm per at.%, as a mean over directions": {"r²SCAN": 8.52, "PBEsol": 7.15, "RPBE": 6.66, "LAK": 9.14}, "the methods' range, as % of their mean": 32, "that resistivity from the small cell, in r²SCAN": {"relaxed": 8.93, "with the host's atoms left on their sites": 15.8}, "the relaxed defect, in r²SCAN": {"nearest atoms' distances from it, Å (and those of their sites in the perfect crystal)": ["4 Ni at 2.46 (2.33)", "6 Si at 2.60 (2.69)"], "largest move of a host atom, Å": 0.13, "swelling of the crystal at a fixed number of sites, Å³, from the stress": -5.3, "Bader charge, e": 0.08, "host atoms' median Bader charges, e": {"Ni": -0.98, "Si": 0.49}}, "search": {"starts": 1}}], "where it sits": {"about": "Each place's energy over the lowest one's, in eV, with any host atom that it replaces returned to the crystal. Vibrations are left out, and this doesn't say how much dissolves. The energies depend on the host's chemical potentials, and are given at the two outer bounds, where one of its own point defects costs nothing. A compound that forms a second phase first can stop an eV or more short of either. A functional is left out if those defects lack it, or if in it they would form by themselves. A place that is lowest at both bounds is lowest at any composition, and otherwise these don't settle it.", "at the bound that is rich in Ni": {"between the sites": {"r²SCAN": 3.12, "PBEsol": 2.61, "RPBE": 2.5}, "on the Ni site": {"r²SCAN": 1.7, "PBEsol": 1.49, "RPBE": 1.43}, "on the Si site": {"r²SCAN": 0.0, "PBEsol": 0.0, "RPBE": 0.0}}, "at the bound that is rich in Si": {"between the sites": {"r²SCAN": 2.92, "PBEsol": 2.54, "RPBE": 2.38}, "on the Ni site": {"r²SCAN": 0.0, "PBEsol": 0.0, "RPBE": 0.0}, "on the Si site": {"r²SCAN": 0.55, "PBEsol": 0.64, "RPBE": 0.54}}, "halfway between those": {"between the sites": {"r²SCAN": 2.74, "PBEsol": 2.25, "RPBE": 2.17}, "on the Ni site": {"r²SCAN": 0.57, "PBEsol": 0.43, "RPBE": 0.45}, "on the Si site": {"r²SCAN": 0.0, "PBEsol": 0.0, "RPBE": 0.0}}}, "series": ["The resistivity of Cu between the sites in conductors for wiring", "The resistivity of foreign atoms between the sites of NiSi2", "The resistivity of Cu in place of an atom in conductors for wiring", "The resistivity of foreign atoms on the Ni site of NiSi2", "The resistivity of foreign atoms on the Si site of NiSi2"], "structures, in r²SCAN": {"crystal": {"primitive vectors, Å": [[0.0, 2.6932, 2.6932], [2.6932, 0.0, 2.6932], [2.6932, 2.6932, 0.0]], "atoms, Å": ["Ni 0 0 0", "Si 1.3466 1.3466 1.3466", "Si 4.0397 4.0397 4.0397"], "supercell, in primitive vectors": [[4, 0, 0], [0, 4, 0], [0, 0, 4]]}, "Cu between the sites": {"place in the crystal, Å": [2.693, 2.693, 2.693], "nearest atoms, from there": ["Cu 0 0 0", "Si -1.41 -1.41 -1.41", "Si 1.41 1.41 1.41", "Si 1.41 1.41 -1.41", "Si -1.41 -1.41 1.41", "Si 1.41 -1.41 1.41", "Si -1.41 1.41 -1.41", "Si -1.41 1.41 1.41", "Si 1.41 -1.41 -1.41", "Ni 0 0 -2.697", "Ni 0 -2.697 0", "Ni 2.697 0 0", "Ni -2.697 0 0", "Ni 0 2.697 0", "Ni 0 0 2.697"]}, "Cu on the Ni site": {"place in the crystal, Å": [0.0, 0.0, 0.0], "nearest atoms, from there": ["Cu 0 0 0", "Si 1.373 1.373 1.373", "Si -1.373 -1.373 1.373", "Si -1.373 1.373 -1.373", "Si -1.373 1.373 1.373", "Si 1.373 -1.373 -1.373", "Si 1.373 -1.373 1.373", "Si 1.373 1.373 -1.373", "Si -1.373 -1.373 -1.373", "Ni 2.701 2.701 0", "Ni -2.701 -2.701 0", "Ni 2.701 0 2.701", "Ni 0 -2.701 2.701", "Ni -2.701 0 -2.701", "Ni 0 2.701 -2.701", "Ni 0 2.701 2.701", "Ni -2.701 0 2.701", "Ni -2.701 2.701 0", "Ni 0 -2.701 -2.701", "Ni 2.701 0 -2.701", "Ni 2.701 -2.701 0"]}, "Cu on the Si site": {"place in the crystal, Å": [1.347, 1.347, 1.347], "nearest atoms, from there": ["Cu 0 0 0", "Ni -1.422 -1.422 -1.422", "Ni 1.422 1.422 -1.422", "Ni 1.422 -1.422 1.422", "Ni -1.422 1.422 1.422", "Si 0 0 2.598", "Si 0 2.598 0", "Si -2.598 0 0", "Si 2.598 0 0", "Si 0 -2.598 0", "Si 0 0 -2.598", "Si 2.696 2.696 -0.007", "Si -2.696 -2.696 -0.007", "Si 2.696 -0.007 2.696", "Si 0.007 -2.696 2.696", "Si -2.696 -0.007 -2.696", "Si 0.007 2.696 -2.696", "Si -0.007 2.696 2.696", "Si -2.696 0.007 2.696", "Si -2.696 2.696 0.007", "Si -0.007 -2.696 -2.696", "Si 2.696 0.007 -2.696", "Si 2.696 -2.696 0.007"]}}, "run_times": ["r²SCAN relaxation of the perfect crystal in our DFT code (3 atoms): 9 s on 8 vCPUs (AMD EPYC).", "r²SCAN relaxations from several starts, without symmetry, in our DFT code, 3 runs (81 to 82 atoms): 314 to 966 s each on 16 vCPUs (AMD EPYC, Intel Xeon).", "r²SCAN search for lower electronic states in our DFT code, 3 runs (81 to 82 atoms): 178 to 871 s each on 16 vCPUs (AMD EPYC, AMD EPYC 9755, Intel Xeon 6975P-C).", "PBEsol stresses of the perfect crystal, for its volume, in our DFT code (3 atoms): 7 s on 8 vCPUs (AMD EPYC).", "PBEsol search for lower electronic states in our DFT code, 3 runs (81 to 82 atoms): 152 to 190 s each on 16 vCPUs (Intel Xeon 6975P-C).", "RPBE stresses of the perfect crystal, for its volume, in our DFT code (3 atoms): 7 s on 8 vCPUs (AMD EPYC).", "RPBE search for lower electronic states in our DFT code, 3 runs (81 to 82 atoms): 195 to 200 s each on 16 vCPUs (Intel Xeon, Intel Xeon 6975P-C).", "r²SCAN relaxation in our DFT code, 3 runs (192 to 193 atoms): 121 to 221 s each on 16 vCPUs (AMD EPYC 9755, Intel Xeon).", "r²SCAN residual resistivity in our DFT code, 8 runs (81 to 193 atoms): 45 to 447 s each on 16 vCPUs (AMD EPYC, AMD EPYC 9755, Intel Xeon, Intel Xeon 6975P-C).", "PBEsol residual resistivity in our DFT code, 3 runs (192 to 193 atoms): 235 to 277 s each on 16 vCPUs (Intel Xeon 6975P-C).", "RPBE residual resistivity in our DFT code, 3 runs (192 to 193 atoms): 189 to 303 s each on 16 vCPUs (AMD EPYC, AMD EPYC 9755, Intel Xeon).", "LAK stresses of the perfect crystal, for its volume, in our DFT code (3 atoms): 10 s on 8 vCPUs (AMD EPYC).", "LAK residual resistivity in our DFT code, 3 runs (192 to 193 atoms): 316 to 591 s each on 16 vCPUs (AMD EPYC 9755, Intel Xeon 6975P-C).", "r²SCAN single point on the perfect supercell in our DFT code, 2 runs (81 to 192 atoms): 11 to 20 s each on 16 vCPUs (AMD EPYC).", "PBEsol single point on the perfect supercell in our DFT code (192 atoms): 15 s on 16 vCPUs (AMD EPYC).", "RPBE single point on the perfect supercell in our DFT code (192 atoms): 16 s on 16 vCPUs (AMD EPYC).", "r²SCAN stresses of the perfect crystal, for its volume, in our DFT code (3 atoms): 10 s on 8 vCPUs (AMD EPYC)."]}